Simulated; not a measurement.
{"formula": "Ti4Ta2Ga3C3", "space_group": "C2/c", "property": "Bader charges", "method": {"name": "r²SCAN, with Bader's analysis of the density", "program": "our DFT code", "known_error": "In our tests on over 100 crystals, our DFT code's and VASP's mean charges of an element differed by 0.01 e in the median, and by about 0.3 e at most, in perchlorates, where our DFT code's match a calculation with all the electrons."}, "notes": ["A Bader charge is not an oxidation state: in a salt it's usually smaller, and in an alloy it also counts how the atoms share the space.", "Our own script averages the atoms' charges, and gives any maximum of the density on a bond between two like atoms of a non-metal or metalloid to those atoms.", "Electrons between the atoms, as in an electride, count as an atom's unless the density has a maximum there.", "The values leave out spin–orbit coupling."], "structure": {"cell": {"a": 9.254, "b": 5.343, "c": 13.699, "beta": 103}, "sites": [["Ti", "8f", 0.1123, 0.0809, 0.0873], ["Ti", "8f", 0.2199, 0.0845, 0.4126], ["Ta", "8f", 0.055, 0.4157, 0.9112], ["Ga", "4e", 0, 0.9243, 0.25], ["Ga", "8f", 0.1702, 0.413, 0.2495], ["C", "4c", 0.25, 0.25, 0], ["C", "8f", 0.0835, 0.2493, 0.5]], "relaxed_in": "r²SCAN", "starting_structure": "a calculated one from the Open Quantum Materials Database"}, "values": {"mean_charges_e": {"Ti": 1.5, "Ta": 1.39, "Ga": -0.88, "C": -2.05}, "mean_basin_volumes_Å3": {"Ti": 9.5, "Ta": 14.1, "Ga": 20.6, "C": 12.3}}, "ground_state": {"method": "r²SCAN", "program": "our DFT code", "energy_above_hull_meV_per_atom": 0, "magnetic_order": "none"}, "run_times": {"this_property": ["Our DFT code, r²SCAN single point with Bader charges (24 atoms, 300 k-points): 37 s on 16 vCPUs (AMD EPYC)."]}}